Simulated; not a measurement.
{"property": "capture of carriers at a defect's level", "host": "crystalline InGaZnO₄, with Ga and Zn ordered in rows", "formula": "InGaZnO4", "space_group": "P2/m", "defect": "Au on a site of Ga", "symbol": "Au_Ga", "level": "(0/-1)", "series": ["Capture at the levels of Au_Ga in crystalline InGaZnO₄, with Ga and Zn ordered in rows", "Capture at the (0/-1) level of Au_Ga in crystalline InGaZnO₄, with Ga and Zn ordered in rows, alone and with a neighbouring defect", "Capture at the (0/-1) level of defects on a site of Ga in crystalline InGaZnO₄, with Ga and Zn ordered in rows", "Capture at the (0/-1) level of Au on a cation's site, in several hosts"], "method": "Every value is calculated by DFT, and not measured, in our plane-wave PAW DFT code. Each is under its method's name: the screened hybrid HSE06; DD-r²SCAN, which is r²SCAN with a share of 1/ε∞ = 0.247 of unscreened exact exchange; the middle-range hybrid HISS; or plain r²SCAN, whose gap is too narrow. The cell has 168 sites, on r²SCAN's lattice, with one mean-value k-point and smooth cutoffs centred on 510 eV (HSE06 and HISS) and 540 eV (DD-r²SCAN and r²SCAN). Each charge's start came from a search of many sites, shapes and spins in r²SCAN and HSE06. HSE06 relaxed those starts. To find two states that a downhill path joins, one charge's structure is then given the other charge and relaxed. Each method relaxed both states at those spins, and followed each along the line through the minima, with closed shells kept unpolarised. Lower electronic states were searched for at both minima's structures, and not at the other points. The points take a looser SCF tolerance than the default, which moved a test's energy by under 0.2 meV. Where the carrier leaves its orbital on the defect, the difference of the two curves is extended as a straight line. Levels have Kumagai and Oba's correction (Phys. Rev. B 89, 195205), and count from that method's own band edges. The ions beyond the cell are added, as a second vibration that a point charge displaces, to the relaxation energies, Huang–Rhys factors, light, barriers and cross-sections. Cross-sections follow Alkauskas, Yan and Van de Walle (Phys. Rev. B 90, 075202), on each method's anharmonic curves. All take HSE06's electron–phonon coupling with the bands within 26 meV of the edge, uncorrected for the cell's charge, and a point charge's Sommerfeld factor at HSE06's harmonic mean mass. That analysis is by our own code. There is no spin–orbit coupling, dispersion term, vibrational entropy or narrowing of the gap by vibrations.", "lab_check": {"result": "This kind missed most of the marks that were set before it was compared with measurements. Only its levels passed. The figures are HSE06's, mostly for Si, Ge and GaN, and no gate oxide or silicon nitride was checked.", "levels": "Passed in HSE06 and DD-r²SCAN, and missed in the other two. 55 of 57 were found, and missed by 0.13 eV on average (10% of the gap), and by up to 0.67. DD-r²SCAN's missed by 0.13, HISS's by 0.18 and r²SCAN's by 0.28. Differences within a host missed by 0.14 eV, which is 90% of their mean size, though those over 0.2 eV had the right sign in 93% of pairs. The only three in oxides (Ga₂O₃ and ZnO) were all about 0.4 eV too shallow (34 to 71% of their depth). HSE06's gaps of GaN and AlN are 8% too narrow, and the other hybrids' 5 to 16% too wide. Oxides' gaps may be further off.", "relaxation_energies": "Missed. 20 were too large by 0.17 eV on average (53% of the measured mean), as an offset and not a factor, and the other hybrids' were larger still. In GaN about 0.07 eV of that comes from how the measured ones are defined. Changes within a host were good to 28%, and those over 0.1 eV had the right sign in 96% of pairs. Ten phonon energies were 37% too low, largely as they leave out the ions beyond the cell.", "light": "Missed. All 16 energies were too low, by 0.45 eV on average (17%; DD-r²SCAN's missed by 12% and HISS's by 11%) and by up to 1.3 in ZnO, though changes over 0.2 eV within a host all had the right sign. Ten widths in GaN were within 11% on average, but their order was unreliable.", "cross_sections": "Missed badly. 30 of 44 got a value. The 16 that release under three times their relaxation energy were off by a median factor of 10, and by up to 10⁵. The other 14 were off by a median factor of about 6,000, and by up to 10¹⁰ or more, nearly all too low, as were all 7 at attractive centres.", "barriers": "Missed. The cross-sections' own had a value for only 11, which missed by 0.02 eV on average, or as much as their size. Of the 16 classical barriers on the curves, 8 were under 0.1 eV, and the rest were 0.12 to 2.3 eV. So a high barrier or a small cross-section here doesn't show that the real capture is slow."}, "known_error": "A random sample, of 69 levels of 25 defects, was repeated in HSE06 in a cell about twice as large, at one k-point. In gaps over 2 eV the levels moved by 0.3% of the gap on average, the relaxation energies by 1.5% of their mean and the barriers by 5% of theirs. In narrower gaps those were 1.3%, 7% and 27%, the last mostly in a few cases. Cross-sections typically moved under twofold, but at worst by over 10⁵ (in Ge). By the later, fuller set of those repeats, about one in nine distances between the minima, and one in seven Huang–Rhys factors, moved by 10% or more. Searching 26 crossings in all coordinates changed their barriers by about 20% of their mean, and lowered 5 by over 0.1 eV. In a small cell, VASP's HSE06 repeated 172 sums of the two relaxation energies to 0.3% of their mean in the wider gaps, and to 0.5% in the narrower. In one more it ended in another electronic state, and was 55% higher. A barrier that rests on an extended curve is rough. Searching 47 defects again, with three times the random moves, found a state that was over 0.1 eV lower at 5 of their 154 stable charges (3%), all in oxides.", "definitions": "Q is the mass-weighted distance along the straight line from the higher charge's minimum (x = 0) to the lower's (x = 1). A charge's relaxation energy is its energy at the other's structure above its own minimum. Its phonon energy is from the cell's curvature along Q about that minimum, and its Huang–Rhys factor counts the phonons in its relaxation. A barrier on the curves is the least classical energy at which the two states meet, with the carrier at its band's edge. Tunnelling or a crossing off the line can make a real activation energy far lower, and a repulsive centre's field adds to it. Marcus's is (released − λ)²/4λ, for the mean relaxation energy λ, where the two are within twofold. A capture is inverted if it releases more than the final charge's relaxation energy. Light's energies are vertical ones, between the level and that band's edge. They're given where they lie in the gap and both charges keep the carrier on the defect, and don't show that it glows. A width is at half height, for a Gaussian. It takes one vibration along the line for all those in the cell, and so is narrower than they would give wherever soft and stiff ones both take part. A cross-section is for direct capture by many phonons alone, into one final structure, and is the coefficient over √(3kT/m), with the density-of-states mass. It leaves out capture through excited or hydrogen-like states, other vibrations, Auger capture and light, so a real one can be far larger. The carrier is taken to be in its band, though many oxides trap holes by themselves. A host's atom between the sites, with an empty site beside it, has sometimes just swung aside by about 1 Å, with its bonds whole. A small v is a vacancy.", "band_gap_eV": {"HSE06": 3.02, "DD-r²SCAN": 4.08, "HISS": 4.04, "r²SCAN": 1.79}, "level_above_valence_band_eV": {"HSE06": 2.52, "DD-r²SCAN": 2.94, "HISS": 2.99, "r²SCAN": 1.66}, "distance_between_the_minima_u½Å": {"HSE06": 5.3, "DD-r²SCAN": 4.25, "HISS": 4.63, "r²SCAN": 5.62}, "longest_move_of_an_atom_Å": {"HSE06": 0.3, "DD-r²SCAN": 0.22, "HISS": 0.25, "r²SCAN": 0.32}, "part_of_each_relaxation_energy_from_ions_beyond_the_cell_eV": 0.26, "states": [{"charge": 0, "net_spin_μB": 0, "structure_in_HSE06": "One Au lies 0.37 Å from a 5-fold site of Ga, with 5 O at 1.99 to 2.50 Å.", "relaxation_energy_eV": {"HSE06": 1.13, "DD-r²SCAN": 1.22, "HISS": 1.33, "r²SCAN": 0.93}, "phonon_energy_meV": {"HSE06": 19, "DD-r²SCAN": 24, "HISS": 23, "r²SCAN": 16}, "Huang_Rhys_factor": {"HSE06": 49.0, "DD-r²SCAN": 44.0, "HISS": 49.0, "r²SCAN": 45.0}}, {"charge": -1, "net_spin_μB": 1, "structure_in_HSE06": "One Au lies on a 5-fold site of Ga, with 5 O at 2.07 to 2.34 Å.", "relaxation_is_a_rough_one_from_an_extended_curve_in": "r²SCAN", "relaxation_energy_eV": {"HSE06": 1.36, "DD-r²SCAN": 1.44, "HISS": 1.55, "r²SCAN": 1.17}, "phonon_energy_meV": {"HSE06": 17, "DD-r²SCAN": 22, "HISS": 21, "r²SCAN": 15}, "Huang_Rhys_factor": {"HSE06": 68.0, "DD-r²SCAN": 57.0, "HISS": 65.0, "r²SCAN": 64.0}}], "electron_capture": {"reaction": "Au_Ga(0) + e⁻ → Au_Ga(-1)", "centre": "neutral", "energy_released_eV": {"HSE06": 0.5, "DD-r²SCAN": 1.14, "HISS": 1.05, "r²SCAN": 0.13}, "barrier_on_the_curves_eV": {"DD-r²SCAN": 0.01, "HISS": 0.04}, "Marcus's_barrier_eV": {"HSE06": 0.11, "DD-r²SCAN": 0.01, "HISS": 0.03, "r²SCAN": 0.2}, "absorbed_light_that_frees_the_carrier_eV": {"HSE06": 1.63, "DD-r²SCAN": 2.35, "HISS": 2.38, "r²SCAN": 1.06}, "direct_multiphonon_cross_section_at_300_K_cm²": {"HSE06": 3.8e-17, "DD-r²SCAN": 2.6e-15, "HISS": 1.2e-15, "r²SCAN": 1.4e-18}, "its_range_among_the_hybrids_in_decades": 1.8, "in_HSE06": {"coupling_eV_per_u½Å": 0.016, "coupling_taken_at": "Au_Ga(-1)", "Sommerfeld_factor_at_300_K": 1.0, "coefficient_at_300_K_cm³_per_s": 8.8e-10, "cross_section_cm²": {"150 K": 2.1e-18, "450 K": 1.1e-16}, "its_activation_energy_near_300_K_eV": 0.08}}, "hole_capture": {"reaction": "Au_Ga(-1) + h⁺ → Au_Ga(0)", "centre": "attractive", "energy_released_eV": {"HSE06": 2.52, "DD-r²SCAN": 2.94, "HISS": 2.99, "r²SCAN": 1.66}, "Marcus's_barrier_eV": {"HSE06": 0.33, "DD-r²SCAN": 0.49, "HISS": 0.42, "r²SCAN": 0.09}, "emitted_light_eV": {"HSE06": 1.39, "DD-r²SCAN": 1.73, "HISS": 1.66, "r²SCAN": 0.73}, "its_width_at_0_K_eV": {"HSE06": 0.4, "DD-r²SCAN": 0.43, "HISS": 0.44, "r²SCAN": 0.37}, "doubts_on_the_cross_section": "The coupling along the line is very weak, as it is where symmetry forbids it, so other vibrations, or a band just past the edge, may carry the capture. An attractive centre often captures much faster through its hydrogen-like states.", "direct_multiphonon_cross_section_at_300_K_cm²": {"HSE06": 3.7e-21, "DD-r²SCAN": 7.1e-24, "HISS": 7.4e-23, "r²SCAN": 7.9e-17}, "its_range_among_the_hybrids_in_decades": 2.7, "in_HSE06": {"coupling_eV_per_u½Å": 0.0024, "coupling_taken_at": "Au_Ga(0)", "Sommerfeld_factor_at_300_K": 18.0, "coefficient_at_300_K_cm³_per_s": 3e-14, "cross_section_cm²": {"150 K": 2.6e-22, "450 K": 4.1e-20}, "its_activation_energy_near_300_K_eV": 0.14}}, "agreement_between_methods": {"the_level_lies": {"in the gap's upper half": "HSE06, DD-r²SCAN, HISS and r²SCAN"}, "the_lower_barrier_on_the_curves_is": {"the electron's": "HSE06, DD-r²SCAN and HISS", "neither, within 0.05 eV or both too high": "r²SCAN"}, "the_electron's_capture_is": {"not inverted": "HSE06, DD-r²SCAN, HISS and r²SCAN"}, "the_hole's_capture_is": {"inverted": "HSE06, DD-r²SCAN, HISS and r²SCAN"}, "range_of_λ_among_the_hybrids_as_percent_of_its_mean": 14}, "atoms_in_HSE06": {"orbital_that_takes_the_carrier": "By Löwdin's projections at x = 0.5 and one k-point, which can make like atoms differ, it has 42% on Au1 (mostly d), 12% on O4 (mostly p), 11% on O2 (mostly p), 11% on O3 (mostly p) and 11% on O1 (mostly p), and 1% on the half of the atoms that is furthest from the defect.", "bonds_and_near_distances_that_change_most_Å_from_0_to_-1": ["O3–Au1 2.004 → 2.263", "O2–Au1 2.003 → 2.261", "Zn1–O2 2.327 → 2.124", "Zn2–O3 2.319 → 2.121", "In1–O1 2.381 → 2.205", "O5–Au1 2.499 → 2.341"], "columns": "atom | place at x = 0, in Å from the defect's middle | move to x = 1, in Å | moments at x = 0 and 1, in μB | Bader charges likewise", "nearest_atoms": ["Au1 | 0.00 0.00 0.00 | 0.26 0.14 0.05 | 0.00 0.53 | 1.22 0.87", "O1 | 0.15 0.09 1.99 | 0.12 0.07 0.14 | 0.00 0.07 | -1.16 -1.21", "O2 | -1.45 1.37 -0.17 | -0.17 -0.02 -0.13 | 0.00 0.09 | -1.18 -1.26", "O3 | 0.45 -1.95 -0.17 | -0.10 -0.14 -0.13 | 0.00 0.09 | -1.18 -1.26", "O4 | 0.22 0.13 -2.00 | 0.13 0.08 -0.09 | 0.00 0.11 | -1.16 -1.23", "O5 | 2.13 1.24 -0.39 | 0.11 0.06 -0.03 | 0.00 0.06 | -1.30 -1.27", "Zn1 | -1.44 1.20 -2.49 | 0.03 -0.04 0.09 | 0.00 0.00 | 1.36 1.36", "Zn2 | 0.32 -1.85 -2.49 | -0.02 0.04 0.08 | 0.00 0.00 | 1.36 1.37", "In1 | 1.97 1.15 3.11 | -0.01 -0.01 0.04 | 0.00 0.00 | 1.97 1.98"]}, "curves_in_HSE06": {"columns": "x | Q in u½Å | the cell's energy in eV above its own minimum, of Au_Ga(0) | of Au_Ga(-1). Brackets mark a point that the curve leaves out, as one charge's electrons are changing their state there or before it, and a dash one that wasn't obtained.", "points": ["-1.28 | -6.79 | 2.584 | –", "-0.95 | -5.06 | 1.404 | –", "-0.65 | -3.44 | 0.620 | –", "-0.36 | -1.92 | 0.181 | (1.530)", "0.00 | 0.00 | 0.000 | 1.102", "0.25 | 1.32 | 0.070 | 0.608", "0.50 | 2.65 | 0.253 | 0.262", "0.75 | 3.97 | 0.523 | 0.063", "1.00 | 5.30 | 0.870 | 0.000", "1.37 | 7.25 | 1.538 | 0.134", "1.78 | 9.42 | 2.530 | 0.613", "2.16 | 11.46 | 3.728 | 1.417", "2.55 | 13.51 | (5.209) | 2.614"]}, "host_crystal": {"primitive_cell_Å": ["6.6346 0.0248 0.0275", "-1.6479 2.8543 0.0000", "1.6985 0.9806 8.6074"], "supercell_matrix": [[-2, -3, 1], [0, 3, -1], [-1, -3, -1]], "nearest_image_Å": 13.2, "means_over_directions_in_r²SCAN": {"optical_permittivity": 4.05, "static_permittivity": 11.9, "mean_longitudinal_optical_phonon_meV": 70}, "masses_of_one_band_and_valley_in_HSE06": {"electron": {"density_of_states": 0.25, "harmonic_mean": 0.25}, "hole": {"density_of_states": 2.1, "harmonic_mean": 1.7}}}, "run_times": ["HSE06 relaxation and search for lower electronic states in our DFT code, 3 runs (168 atoms): 21 to 32 s each on one H200.", "HSE06 in our DFT code: both charges' relaxations, the points of both curves, and the searches for lower electronic states (168 atoms): 176 s on one H200.", "HSE06 relaxation of the perfect supercell, and band edges in the primitive cell, in our DFT code (168 atoms): 20 s on one H200.", "HSE06 electron–phonon couplings with the band edges in our DFT code (168 atoms): 152 s on one H200.", "DD-r²SCAN in our DFT code: both charges' relaxations, the points of both curves, and the searches for lower electronic states (168 atoms): 295 s on one H200.", "DD-r²SCAN relaxation of the perfect supercell, and band edges in the primitive cell, in our DFT code (168 atoms): 27 s on one H200.", "HISS in our DFT code: both charges' relaxations, the points of both curves, and the searches for lower electronic states (168 atoms): 246 s on one H200.", "HISS relaxation of the perfect supercell, and band edges in the primitive cell, in our DFT code (168 atoms): 41 s on one H200.", "r²SCAN in our DFT code: both charges' relaxations, the points of both curves, and the searches for lower electronic states (168 atoms): 842 s on 32 vCPUs (AMD EPYC).", "r²SCAN relaxation of the perfect supercell, and band edges in the primitive cell, in our DFT code (168 atoms): 18 s on 32 vCPUs (AMD EPYC)."]}